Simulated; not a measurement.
{"formula": "Li4DyY3S8", "space_group": "R-3m", "property": "band gap", "method": {"name": "HSE06, without phonons or spin–orbit coupling", "program": "our DFT code", "known_error": "In our tests on six semiconductors with 4f electrons in the core, HSE06's gap was narrower than the measured one, mostly an edge of absorption, by 0.35 eV on average and by up to 0.6."}, "notes": ["Whether the gap is direct is left open, since the calculated cell is nearly 4 copies of a smaller one, whose bands it folds together.", "Real 4f levels can lie within the gap, and absorb light below it.", "The remaining notes are on the crystal's structure and ground state.", "Dy is calculated as trivalent, with its 4f electrons held in the core, so their moment and levels are left out. Its PAW file is pslibrary's, regenerated with an added f projector that was set by agreement with VASP."], "values": {"band_gap_eV": 2.88, "gap_type": null, "least_direct_gap_eV": null}, "structure": {"cell": {"a": 7.815, "c": 18.521}, "sites": [["Li", "3a", 0, 0, 0], ["Li", "9e", 0.5, 0, 0], ["Dy", "3b", 0, 0, 0.5], ["Y", "9d", 0.5, 0, 0.5], ["S", "6c", 0, 0, 0.2499], ["S", "18h", 0.1665, 0.8335, 0.5832]], "relaxed_in": "r²SCAN", "starting_structure": "a calculated one from the Alexandria database"}, "ground_state": {"method": "r²SCAN", "program": "our DFT code", "energy_above_hull_meV_per_atom": 0, "band_gap_eV": 2.36, "magnetic_order_without_4f_moments": "none"}, "run_times": {"this_property": ["Our DFT code, HSE06 single point with band energies (16 atoms, 3×3×3 k-mesh, bands at 3 k-points): 71 s on 16 vCPUs (Intel Xeon)."]}}